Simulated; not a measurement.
{"formula": "Sc2O3", "space_group": "Ia-3", "property": "a first look at the mean thermal expansion and, from orthorhombic up, each axis's", "method": {"name": "quasi-harmonic phonons in a learned potential, starting from the crystal as relaxed in r²SCAN", "program": "the learned potential PET-OMat", "settings": {"potential": "PET-OMat"}, "run_in": "PET-OMat", "by_quantity": ["bulk modulus: PET-OMat, Reuss's bound at 300 K, on a structure that the potential relaxed and DFT didn't", "Grüneisen parameter, linear thermal expansion: PET-OMat, quasi-harmonic to first order, on a structure that the potential relaxed and DFT didn't, at 300 K", "heat capacity: PET-OMat, quasi-harmonic to first order, at constant pressure, on a structure that the potential relaxed and DFT didn't, at 300 K", "mean linear thermal expansion: PET-OMat, quasi-harmonic to first order, on a structure that the potential relaxed and DFT didn't"], "in_general": "The potential, not DFT, relaxes the crystal, whose phonons are calculated with it pulled and pushed. Grüneisen's relation gives the expansion, at the volume of 0 K. A potential's phonons can change erratically with strain. Which axis expands most is often wrong. The potential gives the forces and stresses. Our own scripts relax the crystal and take its compliance and force constants by finite differences, phonopy interpolates those, and the scripts sum over the modes.", "caveats": ["This first-order formula was chosen here over the full quasi-harmonic one because it matched measured expansions better, and this crystal may have been among those compared."]}, "notes": ["Thermal expansion, quasi-harmonic to first order, in the learned potential PET-OMat, which learned PBE. The potential itself relaxed the crystal, to 12.18 Å³ per atom, and every value here is for that structure, which DFT didn't relax. The phonons are on a dense mesh, with the crystal pulled and pushed a little. It leaves out electrons, spins, defects, melting and other changes of phase, and any anharmonicity beyond the modes' shift with strain."], "structure": {"cell": {"a": 9.836}, "sites": [["Sc", "8a", 0, 0, 0], ["Sc", "24d", 0.2859, 0, 0.25], ["O", "48e", 0.0955, 0.1415, 0.6311]], "relaxed_in": "r²SCAN", "starting_structure": "a measured one from the Crystallography Open Database"}, "values": {"mean_linear_thermal_expansion_at_300_K_by_a_learned_potential_in_10⁻⁶/K": 8.2, "mean_linear_thermal_expansion_from_300_to_1000_K_by_a_learned_potential_in_10⁻⁶/K": 9.8, "mean_Grüneisen_parameter_at_300_K_by_a_learned_potential": 1.5, "thermal_pressure_coefficient_at_300_K_by_a_learned_potential_in_MPa/K": 3.94, "Reuss_bulk_modulus_at_300_K_by_a_learned_potential_in_GPa": "158.3 (and 165.4 at 0 K without vibrations)", "heat_capacity_at_constant_pressure_at_300_K_by_a_learned_potential_in_J/(K·mol_of_atoms)": 19.6, "thermal_expansion_along_a_at_300_K_by_a_learned_potential_in_10⁻⁶/K": 8.2, "thermal_expansion_along_b_at_300_K_by_a_learned_potential_in_10⁻⁶/K": 8.2, "thermal_expansion_along_c_at_300_K_by_a_learned_potential_in_10⁻⁶/K": 8.2}, "notes_on_the_results": {"notes": ["At 300 K the mean linear coefficient is 8.2 × 10⁻⁶/K. The mean coefficient is 2.2 at 100 K, 6.2 at 200 K, 9.1 at 400 K, 9.6 at 500 K, 10.0 at 700 K, 10.3 at 1000 K and 10.4 at 1300 K, and averages 9.8 from 300 to 1000 K. The modes and the stiffness are kept as at 0 K, so a real crystal's coefficient usually rises further when hot.", "At 300 K the coefficient is the mean Grüneisen parameter, 1.50, times the heat capacity, 2.63 J/(K cm³), over three times the bulk modulus, 160.5 GPa by Reuss's bound, all at the volume that zero-point motion gives at 0 K. The first two multiply to the thermal pressure coefficient, by which the pressure rises at fixed volume: 3.94 MPa/K.", "The lowest third of the modes, at 208 cm⁻¹ on average and with 75% of their kinetic energy on Sc, have a Grüneisen parameter of 1.24, and add 2.7 × 10⁻⁶/K to the mean coefficient. For the middle third (346 cm⁻¹, 68% on O) those are 1.84 and 3.4, and for the highest (511 cm⁻¹, 88% on O) 1.44 and 2.1.", "Zero-point motion changes the static crystal's volume by +0.82%, and warming to 300 K by a further +0.37%. That takes the bulk modulus from the static crystal's 165.4 GPa to 158.3. The heat capacity at 300 K is 19.4 J/(K·mol of atoms) at constant volume, and 19.6 at constant pressure."]}, "run_times": {"this_calculation": ["The learned potential PET-OMat, relaxation (40 atoms): 13 s on 4 vCPUs (AMD EPYC).", "The learned potential PET-OMat, relaxation, and quasi-harmonic phonons in supercells (40-atom unit cell): 2.4 min on 16 vCPUs (AMD EPYC).", "Together these used 40 vCPU-minutes."]}}